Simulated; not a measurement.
{"formula": "V4Mn3Ir", "space_group": "Pmmm", "property": "magnetocrystalline anisotropy and orbital moments", "method": {"name": "r²SCAN with spin–orbit coupling, in the projected form, by second variation, summed by tetrahedra", "program": "dft", "known_error": "On 20 ferromagnetic metals in our tests, given their measured structures and orders, it had the measured easy direction for 16 and the anisotropy constant within a factor of two for 10, but another order can reverse its sign. r²SCAN has no unique form for spins that can tilt. On 60 random magnets with small cells, in the DFT code but with smearing, older PAW data and coarser k-meshes, the spin–orbit part in its multicollinear form, which we trust less, differed from the projected form's by a median of 21%, and had the other sign for 6. In the projected form, second variation came within 10% of self-consistent runs for 56 of the 58 of those that had both."}, "notes": ["With so heavy an element, second variation can be a third off a self-consistent result.", "The anisotropy is for 0 K, and includes the dipolar energy. We haven't tested the orbital moments against measurements.", "The remaining notes are on the crystal's structure and ground state.", "r²SCAN can give a metal moments that are too large, or that the real one lacks, and can choose the wrong order.", "r²SCAN's large moments on V or Mn made several metals' volumes over 5% too large in our tests."], "structure": {"cell": {"a": 2.978, "b": 4.287, "c": 8.571}, "sites": [["V", "1a", 0, 0, 0], ["V", "1c", 0, 0, 0.5], ["V", "2r", 0, 0.5, 0.2477], ["Mn", "1f", 0.5, 0.5, 0], ["Mn", "2s", 0.5, 0, 0.2485], ["Ir", "1h", 0.5, 0.5, 0.5]], "relaxed_in": "r²SCAN", "starting_structure": "a calculated one from the Alexandria database"}, "values": {"anisotropy_constant_MJ_per_m3": 1.07, "anisotropy_energy_meV_per_magnetic_atom": 0.1, "easy_axis": "b", "hard_axis": "c", "direction_is_clear_of_the_k_point_error": true, "orbital_moments_μB": {"spins along b": {"V1": -0.025, "V2": -0.05, "V3": -0.003, "Mn1": 0.013, "Mn2": 0.012, "Ir": 0.09}, "spins along a": {"V1": -0.022, "V2": -0.044, "V3": -0.024, "Mn1": 0.012, "Mn2": 0.015, "Ir": 0.076}}}, "ground_state": {"method": "r²SCAN", "program": "dft", "energy_above_hull_meV_per_atom": 65, "magnetic_order": "ferrimagnetic"}, "notes_on_the_results": {"notes": ["In the calculated order, spins are opposed in all of the Mn1–V3 pairs at 2.59 Å and in all of the Mn2–V1 pairs at 2.60 Å. An element's sites are numbered as they come in the structure. The real crystal's pattern can be another.", "Spin–orbit coupling is added to the collinear state by second variation. In r²SCAN the spin moments within atomic spheres are V1 −2.08, V2 −1.70, V3 −1.90, Mn1 2.91, Mn2 3.02, Ir 0.25 μB. The magnetic atoms are taken to be those of V1, V2, V3, Mn1 and Mn2.", "The easiest direction is b. Spins along a cost 0.105 meV per magnetic atom more, and along c, the hardest, 0.158. The barrier between the first two is K = 1.07 MJ/m³, to within about 0.09 from the k-points and how they are summed.", "In meV per magnetic atom, the energy along a less that along b is made of +0.095 from spin–orbit coupling in second variation with smearing, +0.018 from removing the smearing and −0.009 from the dipolar fields between the atoms (without a sample's shape). Half the change in each element's spin–orbit energy is V −0.009, Mn +0.013, Ir +0.058. That splits what two elements cause together equally between them, and would add up to the first part if second order were exact. Here the shares add up to +0.062, which is far from it, so they are at best a rough guide to which element causes the anisotropy.", "Orbital moments are means over a site's atoms, projected on orthogonalised (Löwdin) atomic orbitals, in second variation, and positive where parallel to the atom's spin.", "The dipolar part is summed over the spin density of the run without spin–orbit coupling. It leaves out each atom's field on itself, taking an atom to be all the points that lie nearest to it.", "In its projected form, r²SCAN sees the spin density only along the direction that is being tested, so a tilt of the spins away from that direction has no exchange field.", "The finest k-mesh has 13,230 points. The directions' energies are summed on it by tetrahedra, which have no smearing but converge more slowly with the k-mesh. The density, the spin and orbital moments and the elements' shares have a Gaussian smearing of 0.1 eV. The PAW data and the cutoff, of 627 eV, are the defaults of the DFT code."]}, "run_times": {"this_property": ["r²SCAN single point (8 atoms, 490 k-points, spin-polarised): 72 s on 4 vCPUs (Intel Xeon).", "NumPy and SciPy, dipolar sum over the spin density: 7 s on 4 vCPUs (Intel Xeon).", "r²SCAN single point with force-theorem magnetic anisotropy, continued from the converged state, 2 runs (8 atoms, 490 k-points, spin-polarised): 11 min (3,920-point k-mesh for the non-self-consistent bands) and 27 min (13,230-point k-mesh for the non-self-consistent bands) on 4 vCPUs (Intel Xeon).", "Together these used 2.6 vCPU-hours."]}}